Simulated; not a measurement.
{"formula": "NdScSb", "space_group": "I4/mmm", "property": "Bader charges", "method": {"name": "r²SCAN+rVV10, with Bader's analysis of the density", "program": "our DFT code", "known_error": "In our tests on ten compounds of lanthanides with 4f in the core, our DFT code's charge on the lanthanide was 0.03 to 0.08 e higher than VASP's, and no other element's differed by more."}, "notes": ["A Bader charge is not an oxidation state: in a salt it's usually smaller, and in an alloy it also counts how the atoms share the space.", "Our own script averages the atoms' charges, and gives any maximum of the density on a bond between two like atoms of a non-metal or metalloid to those atoms.", "Electrons between the atoms, as in an electride, count as an atom's unless the density has a maximum there.", "The values leave out spin–orbit coupling.", "The remaining notes are on the crystal's structure and ground state.", "Nd is calculated as trivalent, with its 4f electrons held in the core, so their moment and levels are left out. Its PAW file is pslibrary's, regenerated with an added f projector that was set by agreement with VASP.", "The ground state's values with spin–orbit coupling are our DFT code's without it, plus the changes that VASP finds in r²SCAN, since our DFT code can't add it with our PAW files that hold 4f electrons in the core.", "r²SCAN+rVV10 can give a metal moments that are too large, or that the real one lacks, and can choose the wrong order."], "structure": {"cell": {"a": 4.453, "c": 16.477}, "sites": [["Nd", "4e", 0, 0, 0.1754], ["Sc", "4c", 0, 0.5, 0], ["Sb", "4e", 0, 0, 0.3735]], "relaxed_in": "r²SCAN+rVV10", "starting_structure": "a calculated one from the Materials Project"}, "values": {"mean_charges_e": {"Nd": 1.2, "Sc": 0.9, "Sb": -2.11}, "mean_basin_volumes_Å3": {"Nd": 24.6, "Sc": 17.1, "Sb": 40.0}}, "ground_state": {"method": "r²SCAN+rVV10", "program": "our DFT code", "energy_above_hull_meV_per_atom": 0, "magnetic_order_without_4f_moments": "antiferromagnetic"}, "run_times": {"this_property": ["Our DFT code, r²SCAN+rVV10 single point with Bader charges (12 atoms, 256 k-points, spin-polarised): 45 s on 16 vCPUs (AMD EPYC)."]}}